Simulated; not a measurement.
{"formula": "Y2CuGa2", "space_group": "P4/mbm", "property": "Bader charges", "method": {"name": "r²SCAN, with Bader's analysis of the density", "program": "our DFT code", "known_error": "In our tests on over 100 crystals, our DFT code's and VASP's mean charges of an element differed by 0.01 e in the median, and by about 0.3 e at most, in perchlorates, where our DFT code's match a calculation with all the electrons."}, "notes": ["A Bader charge is not an oxidation state: in a salt it's usually smaller, and in an alloy it also counts how the atoms share the space.", "Our own script averages the atoms' charges, and gives any maximum of the density on a bond between two like atoms of a non-metal or metalloid to those atoms.", "Electrons between the atoms, as in an electride, count as an atom's unless the density has a maximum there."], "caution": "The crystal's structure or ground state is in some doubt; see the notes after the results.", "values": {"mean_charges_e": {"Y": 1.51, "Cu": -0.74, "Ga": -1.14}, "mean_basin_volumes_Å3": {"Y": 17.1, "Cu": 22.4, "Ga": 24.0}}, "structure": {"cell": {"a": 6.824, "c": 4.485}, "sites": [["Y", "4g", 0.17, 0.67, 0], ["Cu", "2b", 0, 0, 0.5], ["Ga", "4h", 0.3637, 0.8637, 0.5]], "relaxed_in": "r²SCAN", "starting_structure": "a calculated one from the Alexandria database"}, "ground_state": {"method": "r²SCAN", "program": "our DFT code", "energy_above_hull_meV_per_atom": 126, "magnetic_order": "ferromagnetic", "kind_of_order_is_decided_in_this_method": false}, "notes_on_the_results": {"notes": ["The remaining notes are on the crystal's structure and ground state.", "Another structure of this formula, one from Alexandria in space group C2/m, lies 110 meV per atom below the crystal.", "The magnetic order is undecided, since the lowest states are too close to rank with confidence. DFT often gives a metal weak moments that the real one lacks, so this one's may not be real."]}, "run_times": {"this_property": ["Our DFT code, r²SCAN single point with Bader charges (10 atoms, 400 k-points, spin-polarised): 45 s on 4 vCPUs (AMD EPYC)."]}}